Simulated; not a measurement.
{"formula": "InS", "space_group": "R3m", "property": "spin–orbit splittings at the band edges", "method": {"name": "r²SCAN with spin–orbit coupling", "program": "dft", "known_error": "In our tests on 11 semiconductors with no atom heavier than tellurium, r²SCAN's split-off energies were typically 5% under the measured ones (in Carrier and Wei, arXiv:cond-mat/0403409), while its gaps are usually too narrow, and its spin splittings have had only one test against measurement (Sakano et al., arXiv:1205.3005)."}, "notes": ["The bands, and so the gap, were made self-consistent with spin–orbit coupling, with no atom moved.", "Coordinates of k are in the reciprocal axes of the conventional cell."], "caution": "The crystal's structure or ground state is in some doubt; see the notes after the results.", "values": {"r²SCAN_gap_without_the_coupling_eV": 0.85, "r²SCAN_gap_with_the_coupling_eV": 0.76, "valence_top_at": "near k = (0.02, 0.02, 1.5)", "conduction_bottom_at": "near k = (0.31, 0.31, 1.5)", "valence_spin_splitting_meV": 1, "conduction_spin_splitting_meV": 160}, "measured": ["Measured on InS (Pnnm): band gap 1.9 eV (single crystal, 300 K, optical measurements).", "Measured on InS (orthorhombic, Pnnm): band gap 2.11 eV (single crystal, 10 K, optical absorption).", "Measured on InS (β, orthorhombic, Pnnm): band gap 2.07 eV (indirect)."], "structure": {"cell": {"a": 3.824, "c": 22.914}, "sites": [["In", "3a", 0, 0, 0], ["In", "3a", 0, 0, 0.1778], ["S", "3a", 0, 0, 0.3916], ["S", "3a", 0, 0, 0.5964]], "relaxed_in": "r²SCAN", "starting_structure": "a calculated one from the Alexandria database"}, "ground_state": {"method": "r²SCAN", "program": "dft", "energy_above_hull_meV_per_atom": 98, "magnetic_order": "none"}, "notes_on_the_results": {"notes": ["Without the coupling, neither edge is a threefold level that lies clear of the other bands, so no split-off energy is given.", "Spins at the valence edge: the band's two branches lie 1.0 meV apart. The edge lies 0.069 Å⁻¹ from the zone-boundary point k = (0, 0, 1.5), where time reversal makes them meet, and 2.1 meV higher than the band there. That is more than the splitting, so the edge has been moved by something else, and no linear coefficient describes it.", "Spins at the conduction edge: the band's two branches lie 165 meV apart. The edge is a valley away from the k-points at which time reversal makes them meet, so it has no linear coefficient. Of such points the band comes nearest to the edge at the zone-boundary point k = (0, 0.5, 1), 183 meV higher, near which its branches part by 2αk, with α of 0.13 eV Å roughly along [1 2 0], 0.06 along [1 0 0], and next to nothing at right angles to both.", "The remaining notes are on the crystal's structure and ground state.", "The crystal lies 98 meV per atom above another structure of this formula, one built by analogy with a form of InSe, in space group P6_3/mmc.", "Another structure of this formula, a measured one (COD 1540925) in space group Pnnm, lies 94 meV per atom below the crystal.", "At its size, the gap in r²SCAN is typically 20 to 40% too narrow, by our tests, and can be under half the real one."]}, "run_times": {"this_property": ["r²SCAN+SOC single point with band energies (4 atoms, 196 k-points, with a search for the band edges over many further k-points): 9 s on 16 vCPUs (AMD EPYC)."]}}